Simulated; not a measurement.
{"step": "CHC(O)CCO* → CHC(C)O* + CO*", "face": "Ir(211)", "about": "Part of a network of reactions for the thermal atomic layer deposition of Ir on itself. The slab was cut from the crystal at rev-vdW-DF2's lattice (a = 3.859 Å), and is 8.5 Å thick, with its lowest 50% of atoms held. It has (111) terraces three atoms wide, between (100) steps. In rev-vdW-DF2's tests of this slab with Cl, CO and an adatom, a finer k-mesh than the energies' moved an energy of adsorption by up to 0.008 eV (0.4%), a wider cell (where the site was the same) by 0.009 eV (0.5%), and more held layers by 0.02 eV (1.2%), where the percentages are of those energies' mean size.", "method": "Plane-wave PAW DFT in our DFT code. rev-vdW-DF2 made the structures and vibrations, from starts that learned potentials proposed, and r²SCAN+rVV10, optB88-vdW and RPBE are single points on those structures. optB88-vdW is close kin to rev-vdW-DF2, so their agreement shows little, and RPBE has no dispersion, so it binds large fragments too weakly. A star marks what is adsorbed. Each fragment is alone in its cell on a clean face, where a film that grows is crowded and rough. Energies are electronic, with no zero-point energy unless they say so. The slab is Ir72, with its lowest 36 atoms held, in a cell of 1.09 nm² by 25 Å, with a dipole correction. Its k-mesh is 2×2 shifted for structures and 3×3 shifted for energies, which are extrapolated from a Gaussian smearing of 0.2 eV. Each energy had a search for lower electronic states. rev-vdW-DF2's also tested for a magnet, and the other methods have spin only where it found one. Wavenumbers are with the slab held still, so by the reduced mass the stretch of a bond to one of its atoms is too low, by up to about half where that atom is much the lighter. Reactants and products are each at their lowest found, and apart, from runs that aren't among those timed here. Atoms count as bonded within 1.22 times the sum of their covalent radii plus 0.1 Å, and hollows of different stacking aren't told apart.", "search": "The learned potential PET-MAD began 18 scans and 40 guesses with the bonds half made, and refined the lowest, which it also tried at 24 other places. Another learned potential climbed from 32 copies of the lowest tops. DFT tried 3 of the lowest paths, and a lower one may exist. Moves between sites and conformers are taken to be faster than the step. One calculator jumped between all these structures, which is the likely cause of any warning on its trajectory's energy.", "known_errors": ["Against 15 barriers of small molecules on Ru, Rh, Ir and NiAl, derived from measurements (three are those of functionals that match molecular beams, one of them RPBE), the mean absolute error was 0.41 eV (46% of the mean size) in rev-vdW-DF2, 0.50 (55%) in r²SCAN+rVV10, 0.35 (39%) in optB88-vdW and 0.16 (18%) in RPBE. On average rev-vdW-DF2 put the 7 from the gas 0.56 eV (77%) too low, the 5 splittings on the surface 0.29 eV (31%) too low and the 3 recombinations 0.28 eV (22%) too high. In rev-vdW-DF2, 29 differences between them of over 0.2 eV (0.87 on average) were 58% off, and 86% had the right sign. So rev-vdW-DF2 missed our pass mark (0.2 eV and 25%, with differences under 50% off and 85% right in sign). RPBE met it. Trends between faces are barely tested. No measured case had a halogen, a precursor or a large ligand, or was on Mo or a silicide.", "A random 162 steps were searched again on PET-MAD alone, about three times as hard and from another seed. In rev-vdW-DF2 its top was over 0.1 eV lower (about 14% of a typical barrier) in 24, and that much higher in 11. Only 10 of the lower ones were converged saddles that lead to the products, and those were at most 0.5 eV lower.", "As a test of the program alone, VASP made r²SCAN+rVV10 single points on the same structures for 1099 steps of smaller fragments without spin. Its barriers differed from our DFT code's by a mean 0.004 eV (0.6% of their mean size), and by at most 0.03."], "outcome": "The top is a saddle that was converged on DFT's forces, with a negative curvature along its mode. DFT relaxations from its two sides gave the structures before and after it. Those could stop at 0.05 eV/Å, so either may be a shelf and no true minimum.", "top_above_the_reactants_eV": {"rev-vdW-DF2": 0.51, "r²SCAN+rVV10": 0.59, "optB88-vdW": 0.46, "RPBE": 0.45, "range": "0.14 eV, 28% of their mean size (0.13 eV without RPBE)"}, "reaction_energy_eV": {"rev-vdW-DF2": -1.73, "r²SCAN+rVV10": -1.87, "optB88-vdW": -1.75, "RPBE": -2.02, "range": "0.29 eV, 16% of their mean size (0.14 eV without RPBE)", "signs": "agree"}, "rates": {"about": "By transition-state theory, at kT/h over the highest in free energy of the top and the two sides, with no tunnelling, diffusion or count of equivalent paths. Where two fragments meet, a constant is per site, and is to be multiplied by both coverages. The adsorbate's atoms vibrate harmonically on a rigid slab, with imaginary modes and those under 50 cm⁻¹ raised to that, which understates the entropy of what is loosely bound.", "°C": [200, 300, 400], "forward": {"rev-vdW-DF2_zero_point_change_to_the_top_eV": -0.07, "rev-vdW-DF2_prefactor_over_the_top_at_300_°C_per_s": "1.2e+13", "log10_rate_constant_per_s": {"rev-vdW-DF2": [8.3, 9.2, 9.9], "r²SCAN+rVV10": [7.5, 8.5, 9.3], "optB88-vdW": [8.8, 9.6, 10.2], "RPBE": [9.0, 9.8, 10.3], "range": [1.5, 1.3, 1.0], "range_without_RPBE": [1.3, 1.1, 0.9]}}, "backward": {"rev-vdW-DF2_zero_point_change_to_the_top_eV": -0.05, "rev-vdW-DF2_prefactor_over_the_top_at_300_°C_per_s": "2.9e+12", "log10_rate_constant_per_s": {"rev-vdW-DF2": [-10.9, -6.8, -3.9], "r²SCAN+rVV10": [-13.3, -8.7, -5.6], "optB88-vdW": [-10.6, -6.6, -3.7], "RPBE": [-13.4, -8.8, -5.6], "range": [2.8, 2.2, 1.9], "range_without_RPBE": [2.7, 2.1, 1.9]}}}, "in_rev-vdW-DF2": {"apart": {"CHC(O)CCO*": "C to 2 Ir (×2); C to 1 Ir", "CHC(C)O*": "C to 3 Ir; C to 2 Ir", "CO*": "C to 1 Ir"}, "along_the_path": {"before": {"eV_against_the_top_on_the_structures_mesh": -0.51, "parting_C5–C6_Å": 1.48, "bonded": "C to 2 Ir (×2); C to 1 Ir"}, "top": {"eV_against_the_top_on_the_structures_mesh": 0.0, "parting_C5–C6_Å": 1.93, "bonded": "C to 2 Ir (×2); C to 1 Ir"}, "after": {"eV_against_the_top_on_the_structures_mesh": -1.7, "parting_C5–C6_Å": 3.34, "bonded": "C to 2 Ir; C to 3 Ir; C to 1 Ir"}}, "at_the_top": {"bonds_to_the_slab_Å": {"C1–Ir(s)": [2.07, 2.07], "C5–Ir(s)": [1.99, 2.03], "C6–Ir(s)": [1.97]}, "own_bonds_Å": {"C1–H2": 1.1, "C1–C3": 1.5, "C3–O4": 1.22, "C3–C5": 1.51, "C6–O7": 1.17}, "bader_charge_e": -0.7, "bader_charges_e": {"C1": -0.31, "H2": 0.08, "C3": 1.0, "O4": -1.03, "C5": -0.32, "C6": 0.94, "O7": -1.06}, "work_function_eV": {"clean": 5.53, "with_it": 5.97}, "d_band_centre_of_the_bonded_atoms_when_clean_eV": -2.12, "largest_move_of_a_slab_atom_Å": 0.13, "wavenumbers_cm-1": "622i 61 73 135 208 296 320 359 388 435 458 607 655 670 768 877 1010 1106 1624 1852 2948", "structure_Å": "C1 0.00 0.00 1.43; H2 -0.23 -0.46 2.40; C3 0.93 1.17 1.59; O4 1.59 1.34 2.59; C5 0.95 2.16 0.45; C6 0.15 3.78 1.15; O7 -0.18 3.78 2.27; Ir(s) -1.55 0.23 0.07; Ir(s) 0.58 -1.43 0.05; Ir(s) -0.07 2.04 -1.29; Ir(s) 2.44 2.92 -0.63; Ir(s) 0.27 4.69 -0.59"}}, "run_times": ["a search for a fragment's poses with the learned potential PET-MAD (79 atoms): 811 s on 16 vCPUs (AMD EPYC).", "a search for a step's saddles with the learned potential PET-MAD (79 atoms): 550 s on 16 vCPUs (Intel Xeon).", "rev-vdW-DF2 search for a saddle and its ends in our DFT code, with the learned potential PET-MAD choosing the steps (79 atoms): 1,189 s on 16 vCPUs (Intel Xeon).", "rev-vdW-DF2 relaxation of a slab in our DFT code (72 atoms): 37 s on 16 vCPUs (AMD EPYC).", "rev-vdW-DF2 single point on a slab in our DFT code, with a search for lower electronic states, 3 runs (72 to 79 atoms): 23 to 314 s each on 16 vCPUs (AMD EPYC).", "r²SCAN+rVV10 single point on a slab in our DFT code, with a search for lower electronic states, 2 runs (72 to 79 atoms): 120 to 383 s each on 16 vCPUs (AMD EPYC, Intel Xeon).", "optB88-vdW single point on a slab in our DFT code, with a search for lower electronic states, 2 runs (72 to 79 atoms): 48 to 101 s each on 16 vCPUs (AMD EPYC).", "RPBE single point on a slab in our DFT code, with a search for lower electronic states, 2 runs (72 to 79 atoms): 37 to 52 s each on 16 vCPUs (AMD EPYC).", "searches for saddles and their ends with a learned potential, and not DFT (79 atoms): 22 s on one shared H100.", "rev-vdW-DF2 force constants of an adsorbate by finite differences in our DFT code, 2 runs (79 atoms): 373 to 387 s each on 16 vCPUs (AMD EPYC)."]}